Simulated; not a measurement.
{"formula": "K2BaNb2O7", "space_group": "I4/mmm", "property": "effective masses", "method": {"name": "r²SCAN without spin–orbit coupling or phonons, as the bare bands' conductivity masses, averaged over each edge's carriers at 300 K", "program": "The DFT code and BoltzTraP2 26.3.1", "known_error": "We have no test on bands as narrow as its holes', whose masses depend strongly on the functional, and whose real carriers often hop as small polarons, while in our tests the electrons' masses of 12 semiconductors were 8% off HSE06's."}, "notes": ["A carrier's mass is the harmonic mean over directions.", "The distance to the next band is the least at one k-point, among the states within 0.1 eV of the edge.", "Values are capped at 50 mₑ. A heavier mass is only rough, and the interpolation's noise can make it far too light.", "Coordinates of k are in the reciprocal axes of the conventional cell.", "The remaining notes are on the crystal's structure and ground state.", "The gap in r²SCAN is typically 20 to 30% too narrow, by our tests."], "structure": {"cell": {"a": 4.025, "c": 21.872}, "sites": [["K", "4e", 0, 0, 0.1919], ["Ba", "2a", 0, 0, 0], ["Nb", "4e", 0, 0, 0.4006], ["O", "2b", 0, 0, 0.5], ["O", "4e", 0, 0, 0.3168], ["O", "8g", 0, 0.5, 0.0922]], "relaxed_in": "r²SCAN", "starting_structure": "a calculated one, made by putting other elements into a structure from the Materials Project or the Crystallography Open Database and relaxing it with the learned potential PET-OMat"}, "values": {"electron_mass_mₑ": 0.48, "electron_masses_by_direction_mₑ": {"in the ab plane": 0.32, "along c": "over 50"}, "electron_density_of_states_mass_mₑ": 1.2, "effective_density_of_conduction_states_at_300_K_per_cm3": 3.4e+19, "conduction_bottom_at": "Γ", "distance_to_the_next_conduction_band_eV": 0.05, "hole_mass_mₑ": 3.7, "hole_masses_by_direction_mₑ": {"in the ab plane": 2.5, "along c": "over 50"}, "hole_density_of_states_mass_mₑ": 5.6, "effective_density_of_valence_states_at_300_K_per_cm3": 3.3e+20, "valence_top_at": "zone-boundary point k = (0.5, 0.5, 0)", "distance_to_the_next_valence_band_eV": 0.0}, "ground_state": {"method": "r²SCAN", "program": "dft", "energy_above_hull_meV_per_atom": 0, "magnetic_order": "none"}, "notes_on_the_results": {"notes": ["Electrons, whose edge lies at Γ: 0.32 mₑ in the ab plane and 17000 along c, with a harmonic mean of 0.48. Their density-of-states mass, with all bands and valleys, is 1.23 mₑ. At the edge's own wavevector, the next band lies 0.06 eV higher. Among the states within 0.1 eV of the edge, that vertical distance falls to about 0.05 eV.", "Holes, whose edge lies at the zone-boundary point k = (0.5, 0.5, 0): 2.54 mₑ in the ab plane and 60 along c, with a harmonic mean of 3.73. Their density-of-states mass, with all bands and valleys, is 5.58 mₑ. At the edge's own wavevector, the next band lies 0.02 eV lower. Among the states within 0.1 eV of the edge, that vertical distance falls to zero."]}, "run_times": {"this_property": ["r²SCAN single point with band energies, 2 runs (12 atoms, 64 k-points): 4 s (bands at 1 k-point) and 7 s (bands at 40 k-points) on 4 vCPUs (AMD EPYC).", "r²SCAN single point with band energies, 5 runs (12 atoms, 64 k-points): from 5 s (bands at 173 k-points) to 11 s (bands at 320 k-points) on 16 vCPUs, summing to 40 s.", "BoltzTraP2, band interpolation and Boltzmann transport (12 atoms, 6 bands, 490 irreducible k-points): 21 s on 4 vCPUs (AMD EPYC).", "Together these used 13 vCPU-minutes."]}}